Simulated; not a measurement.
{"formula": "Y3Ir7Zn2", "space_group": "R-3m", "property": "plasma frequency and Fermi velocity", "method": {"name": "r²SCAN", "program": "The DFT code and BoltzTraP2 26.3.1", "known_error": "In our tests on 28 metals, its plasma frequencies missed the measured ones by 13% in the median and were mostly too high, most of all in the magnets Fe and FeSn, at 1.7 and 2.6 times the measured."}, "notes": ["BoltzTraP2 interpolated the bands from 826 irreducible k-points. The sums over the Fermi surface are at 300 K, without spin–orbit coupling. The plasma frequency is Drude's, unscreened. All electrons are taken to have one mean free path λ, which isn't calculated. Correlations that make electrons heavier are left out."], "structure": {"cell": {"a": 5.377, "c": 24.844}, "sites": [["Y", "3a", 0, 0, 0], ["Y", "6c", 0, 0, 0.141], ["Ir", "3b", 0, 0, 0.5], ["Ir", "18h", 0.1632, 0.8368, 0.2503], ["Zn", "6c", 0, 0, 0.3353]], "relaxed_in": "r²SCAN", "starting_structure": "a calculated one from the Alexandria database"}, "values": {"plasma_frequency_eV": 2.33, "rms_fermi_velocity_1e5_m_per_s": 2.37, "resistivity_times_mean_free_path_1e-16_ohm_m2": 23.2, "lowest_plasma_frequency_eV": 1.87, "highest_plasma_frequency_eV": 2.52, "resistivity_times_mean_free_path_along_best_axis_1e-16_ohm_m2": 19.3, "resistivity_times_mean_free_path_along_worst_axis_1e-16_ohm_m2": 38.7}, "ground_state": {"method": "r²SCAN", "program": "dft", "energy_above_hull_meV_per_atom": 6, "magnetic_order": "none"}, "notes_on_the_results": {"notes": ["The plasma frequency is 2.52 eV in the ab plane and 1.87 along c, with a root mean square of 2.33. On their own k-mesh, these sums have 0.63 states per eV and atom at the Fermi level.", "The resistivity times λ is 19.3 × 10⁻¹⁶ Ω m² in the ab plane and 38.7 along c, with a harmonic mean of 23.2."]}, "run_times": {"this_property": ["r²SCAN single point with band energies (12 atoms, 256 k-points, bands at 48 k-points): 22 s on 4 vCPUs (AMD EPYC).", "r²SCAN single point with band energies, 6 runs (12 atoms, 256 k-points): from 15 s (bands at 320 k-points) to 29 s (bands at 826 k-points) on 16 vCPUs, summing to 1.9 min.", "BoltzTraP2, band interpolation and Boltzmann transport, 4 runs (12 atoms, 8 bands): from 2 s (48 irreducible k-points) to 6 s (826 irreducible k-points) on 4 vCPUs (AMD EPYC), summing to 16 s.", "Together these used 33 vCPU-minutes."]}}